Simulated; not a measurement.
{"material": "P4/mmm Sr₂Nb₅O₉(001) on Pm-3m TaIr₃(100)", "family": "joints between two conductors", "design": {"substrate": "TaIr3", "film": "Sr2Nb5O9", "fit": 1}, "method": "One abrupt interface between two stoichiometric slabs in vacuum, at 0 K, with the film strained to the substrate. Indices are on the axes of each space group's standard setting. Each crystal was relaxed beforehand in r²SCAN+rVV10 in VASP. The learned potential PET-MAD ranked its faces and endings, and with D3 chose the arrangement, and but for magnetic metals and some other magnets set the film's thinning and inner displacements and each slab's far face, which DFT holds as they are. r²SCAN+rVV10 in our DFT code (PAW, 480 eV, dipole correction) relaxed up to 6 Å on each side of the interface, and the same atoms of each slab alone, for up to three pairs of endings. The values are those of the pair with the highest work of separation less the cost of its two cuts, which is the potential's less what the bare slabs gain in DFT.", "check_against_measurements": {"summary": "The works were compared with published values for 30 pairs. The 6 pairs of solid elements, whose values rest on estimated surface energies, were 0.27 J/m² off (root mean square), but the 24 of a metal on a carbide, nitride or boride, mostly measured as liquid drops and then raised by 28% (the median by which the solid metals' calculated surface energies exceed their liquids' measured surface tensions), were 1.3 J/m² too high on average, and their differences hardly beat predicting none (1.15 against 1.26 J/m²). The work functions of 41 faces, nearly all of elements, were 0.31 eV off, and 0.11 eV too low on average. Works between other compounds, and the distance, are unchecked. About a fifth of the library was added after this comparison: most of its magnets, ordered alloys and semimetals, every crystal of over 24 atoms, and those with Pr, Nd or a noble gas.", "properties": {"work of separation": {"bar": "missed, with an error in a change of 1.18 J/m², against a bar of 0.45 and 1.44 for predicting no change", "least_change_taken_as_resolved": "1.45 J/m²"}, "contact potential": {"bar": "missed, with an error in a change of 0.41 eV, against a bar of 0.30 and 0.82 for predicting no change", "least_change_taken_as_resolved": "0.45 eV"}}}, "warnings": ["Nothing tests how far the two crystals would react in time, or whether this interface could be grown. Other faces, endings or oxygen contents can give very different values."], "substrate": {"formula": "TaIr3", "space_group": "Pm-3m", "lattice_lengths_A": [3.886, 3.886, 3.886], "face": "(100)", "cells_in_the_ending": 1, "outer_planes_before_relaxing": "Ir₂, TaIr at 1.9 Å", "on_the_relaxed_bare_face": "each element's outermost atom lies at a depth of 0.0 Å for Ir and 1.7 Å for Ta", "bare_work_function_eV": 5.03}, "film": {"formula": "Sr2Nb5O9", "space_group": "P4/mmm", "lattice_lengths_A": [4.14, 4.14, 12.001], "face": "(001)", "cells_in_the_ending": 1, "outer_planes_before_relaxing": "NbO₂, Nb₂O at 2.1 Å", "on_the_relaxed_bare_face": "each element's outermost atom lies at a depth of 0.0 Å for O, 0.1 Å for Nb and 5.7 Å for Sr", "note": "The lattice lengths are the unstrained crystal's, and the bare levels the strained film's.", "bare_work_function_eV": 3.41}, "fit": "4 cells of Sr₂Nb₅O₉(001) on 5 of TaIr₃(100), with [010] along [012], in 75.5 Å² and 124 atoms; the film is strained by +4.9% and +4.9% in the plane and −2.6% along its normal", "values": {"work_of_separation_J_per_m2": 2.15, "shortest_distance_across_A": 2.44, "contact_potential_eV": -1.63}, "standard_errors": {"work_of_separation_J_per_m2": 0.01, "contact_potential_eV": 0.05, "shortest_distance_across_A": 0.16}, "definitions": {"work_of_separation_J_per_m2": "The energy to part the interface into two relaxed slabs, with the film still strained.", "shortest_distance_across_A": "The shortest distance between an atom of the substrate and one of the film.", "contact_potential_eV": "The film's work function less the substrate's, on the bare faces that join.", "standard_errors": "Rough allowances for tied endings, a field in a slab, charge in r²SCAN's bands or a semimetal's gap on the k-mesh. They aren't statistical, and leave out the method's own error."}, "search": ["the learned potential PET-MAD, with D3's dispersion, relaxed 32 placings of 4 pairs of endings, and has a work of separation of 2.13 J/m² for this one", "TaIr₃ ends, before relaxing and in one cell of its face, in Ir₂, TaIr at 1.9 Å", "Sr₂Nb₅O₉ ends, before relaxing and in one cell of its face, in NbO₂, Nb₂O at 2.1 Å"], "other_endings": ["in the same DFT with TaIr₃ ending in TaIr, Ir₂ at 1.9 Å, which ranks 0.02 J/m² behind: contact potential −1.74 eV and work of separation 2.16 J/m², with a bare work function of 5.14 eV for TaIr₃ and O–Ta nearest across (its joined cell's furthest atom, of O, moved 0.49 Å; less sure, for a slab that may have changed form)", "in the same DFT with TaIr₃ ending in TaIr, Ir₂ at 1.9 Å and Sr₂Nb₅O₉ ending in SrO, NbO₂ at 2.0 Å, which ranks 0.44 J/m² behind: contact potential −3.87 eV and work of separation 1.71 J/m², with a bare work function of 5.14 eV for TaIr₃, a bare work function of 1.28 eV for Sr₂Nb₅O₉ and O–Ta nearest across (its joined cell's furthest atom, of O, moved 0.71 Å)", "another pair of endings ties with the first, in this ranking or in the potential's alone, so its values could have come first"], "bonding": "shortest distance across 2.44 Å (Nb–Ir, the film's atom first); contacts within 1.17 times their covalent radii and 0.7 Å of both atoms' shortest: Nb–Ir 13.2 per nm² at 2.44–2.78 Å", "structure": {"cell_A": [[3.886, 7.772, 0.0], [-7.772, 3.886, 0.0], [0.0, 0.0, 35.84]], "symbols": "Ta Ir Ir Ir Ta Ir Ir Ir Ta Ir Ir Ir Ta Ir Ir Ir Ta Ir Ir Ir Ta Ir Ir Ir Ta Ir Ir Ir Ta Ir Ir Ir Ta Ir Ir Ir Ta Ir Ir Ir Ta Ir Ir Ir Ta Ir Ir Ir Ta Ir Ir Ir Ta Ir Ir Ir Ta Ir Ir Ir Sr O Nb O O O Sr O O Nb Nb Nb O Nb O O Sr O Nb O O O Sr O O Nb Nb Nb O Nb O O Sr O Nb O O O Sr O O Nb Nb Nb O Nb O O Sr O Nb O O O Sr O O Nb Nb Nb O Nb O O", "substrate_atoms": 60, "positions_from_the_learned_potential_A": [[-3.88, 3.88, 7.06], [-1.94, 5.82, 7.06], [-3.88, 5.82, 8.94], [-1.94, 3.89, 8.94], [-3.89, 3.89, 10.95], [-1.94, 5.83, 10.9], [-3.89, 5.83, 12.82], [-1.94, 3.89, 12.84], [-3.83, 3.86, 14.83], [-2.0, 5.86, 14.79], [-3.91, 5.81, 16.72], [-1.93, 3.9, 16.68], [-3.88, 7.77, 7.06], [-1.94, 9.71, 7.06], [-3.88, 9.71, 8.94], [-1.94, 7.77, 8.94], [-3.89, 7.77, 10.95], [-1.94, 9.71, 10.9], [-3.88, 9.71, 12.82], [-1.95, 7.77, 12.82], [-3.89, 7.77, 14.92], [-1.97, 9.65, 14.79], [-3.86, 9.73, 16.72], [-1.92, 7.75, 16.72], [-7.77, 3.88, 7.06], [-5.83, 5.82, 7.06], [0.0, 1.94, 8.94], [-5.83, 3.89, 8.94], [-3.89, 11.66, 10.95], [-5.83, 5.83, 10.9], [0.0, 1.93, 12.84], [-5.83, 3.89, 12.85], [3.83, 7.8, 14.83], [-5.8, 5.89, 14.79], [0.01, 1.93, 16.69], [-5.83, 3.89, 16.51], [0.01, 3.88, 7.06], [1.95, 5.82, 7.06], [0.0, 5.82, 8.94], [-5.83, 7.77, 8.94], [0.0, 3.89, 10.95], [1.94, 5.83, 10.9], [0.0, 5.83, 12.85], [1.95, 3.89, 12.82], [-0.03, 3.83, 14.83], [2.0, 5.8, 14.79], [-0.0, 5.83, 16.51], [1.92, 3.9, 16.72], [0.01, 7.77, 7.06], [-1.94, 1.94, 7.06], [0.0, 9.71, 8.94], [1.94, 7.77, 8.94], [0.0, 7.77, 10.95], [-1.94, 1.94, 10.9], [-3.89, 1.95, 12.84], [1.94, 7.77, 12.84], [0.03, 7.83, 14.83], [-1.95, 1.94, 14.83], [-3.89, 1.96, 16.7], [1.93, 7.76, 16.7], [1.15, 3.33, 28.4], [-3.99, 7.58, 28.78], [-3.78, 8.03, 26.94], [2.07, 5.14, 26.95], [-4.85, 5.92, 26.91], [-3.89, 7.76, 25.04], [1.0, 2.91, 24.7], [1.97, 4.84, 23.18], [-4.83, 5.83, 23.18], [-3.87, 7.76, 22.94], [1.89, 4.87, 21.05], [-4.86, 5.75, 21.04], [0.99, 2.91, 21.09], [-3.88, 7.77, 18.62], [1.91, 4.75, 19.02], [-4.74, 5.78, 19.02], [3.1, 7.21, 28.4], [-5.93, 3.69, 28.78], [-5.73, 4.14, 26.94], [0.13, 1.25, 26.95], [-2.9, 9.8, 26.91], [-5.83, 3.88, 25.04], [2.95, 6.8, 24.7], [0.01, 0.98, 23.18], [-2.91, 9.7, 23.18], [-5.81, 3.87, 22.96], [0.1, 0.94, 21.04], [-2.88, 9.78, 21.04], [2.93, 6.79, 21.09], [-5.82, 3.88, 18.99], [0.04, 1.03, 19.04], [-3.02, 9.73, 19.02], [-2.73, 5.27, 28.4], [-0.1, 5.63, 28.78], [0.1, 6.09, 26.94], [-1.81, 7.08, 26.95], [-0.96, 3.98, 26.91], [-0.0, 5.82, 25.04], [-2.88, 4.86, 24.7], [-1.93, 6.81, 23.17], [-0.97, 3.87, 23.19], [0.02, 5.82, 22.96], [-1.86, 6.77, 21.03], [-0.94, 3.96, 21.05], [-2.9, 4.85, 21.09], [0.03, 5.8, 18.99], [-1.92, 6.9, 19.02], [-1.02, 3.9, 19.05], [-0.79, 9.16, 28.4], [-2.04, 1.75, 28.78], [-1.84, 2.2, 26.94], [-3.76, 3.2, 26.95], [0.98, 7.86, 26.91], [-1.95, 1.93, 25.04], [-0.94, 8.74, 24.7], [-3.86, 2.9, 23.18], [1.0, 7.77, 23.18], [-1.93, 1.93, 22.94], [-3.95, 2.92, 21.04], [0.96, 7.69, 21.04], [-0.96, 8.74, 21.08], [-1.93, 1.95, 18.63], [-3.9, 2.84, 19.03], [1.06, 7.73, 19.03]], "relaxed_positions_A": [[-3.88, 3.88, 7.06], [-1.94, 5.82, 7.06], [-3.88, 5.82, 8.94], [-1.94, 3.89, 8.94], [-3.89, 3.89, 10.95], [-1.94, 5.83, 10.9], [-3.89, 5.83, 12.83], [-1.94, 3.88, 12.84], [-3.82, 3.87, 14.87], [-1.99, 5.84, 14.78], [-3.91, 5.85, 16.68], [-1.92, 3.89, 16.7], [-3.88, 7.77, 7.06], [-1.94, 9.71, 7.06], [-3.88, 9.71, 8.94], [-1.94, 7.77, 8.94], [-3.89, 7.77, 10.95], [-1.94, 9.71, 10.9], [-3.88, 9.71, 12.83], [-1.94, 7.77, 12.83], [-3.88, 7.77, 14.9], [-1.96, 9.67, 14.78], [-3.86, 9.69, 16.68], [-1.96, 7.74, 16.68], [-7.77, 3.88, 7.06], [-5.83, 5.82, 7.06], [0.0, 1.94, 8.94], [-5.83, 3.89, 8.94], [-3.89, 11.66, 10.95], [-5.83, 5.83, 10.9], [-0.0, 1.94, 12.84], [-5.83, 3.88, 12.85], [3.82, 7.79, 14.87], [-5.81, 5.87, 14.78], [0.0, 1.92, 16.7], [-5.83, 3.89, 16.53], [0.01, 3.88, 7.06], [1.95, 5.82, 7.06], [0.0, 5.82, 8.94], [-5.83, 7.77, 8.94], [0.0, 3.89, 10.95], [1.94, 5.83, 10.9], [0.0, 5.83, 12.85], [1.94, 3.89, 12.83], [-0.02, 3.82, 14.86], [1.99, 5.81, 14.78], [-0.0, 5.83, 16.53], [1.96, 3.91, 16.68], [0.01, 7.77, 7.06], [-1.94, 1.94, 7.06], [0.0, 9.71, 8.94], [1.94, 7.77, 8.94], [0.0, 7.77, 10.95], [-1.94, 1.94, 10.9], [-3.88, 1.95, 12.84], [1.94, 7.77, 12.84], [0.02, 7.84, 14.87], [-1.94, 1.94, 14.79], [-3.89, 1.96, 16.7], [1.92, 7.77, 16.7], [1.15, 3.34, 28.45], [-3.99, 7.59, 28.83], [-3.79, 8.04, 26.98], [2.07, 5.15, 27.0], [-4.85, 5.93, 26.95], [-3.9, 7.77, 25.09], [1.0, 2.93, 24.75], [1.95, 4.85, 23.23], [-4.84, 5.83, 23.23], [-3.88, 7.77, 23.0], [1.93, 4.85, 21.1], [-4.84, 5.81, 21.09], [0.98, 2.92, 21.12], [-3.89, 7.77, 18.68], [1.9, 4.78, 19.11], [-4.77, 5.78, 19.11], [3.09, 7.22, 28.45], [-5.94, 3.7, 28.83], [-5.73, 4.15, 26.98], [0.12, 1.26, 27.0], [-2.91, 9.82, 26.95], [-5.84, 3.89, 25.09], [2.94, 6.81, 24.75], [0.0, 0.98, 23.23], [-2.92, 9.71, 23.23], [-5.82, 3.88, 22.99], [0.04, 0.98, 21.09], [-2.91, 9.74, 21.09], [2.92, 6.8, 21.12], [-5.82, 3.89, 18.97], [0.06, 1.03, 19.09], [-3.0, 9.76, 19.11], [-2.74, 5.28, 28.45], [-0.11, 5.64, 28.83], [0.1, 6.1, 26.98], [-1.82, 7.09, 27.0], [-0.97, 3.99, 26.95], [-0.01, 5.83, 25.09], [-2.89, 4.87, 24.75], [-1.93, 6.82, 23.23], [-0.97, 3.88, 23.23], [0.0, 5.83, 22.99], [-1.92, 6.81, 21.09], [-0.98, 3.92, 21.09], [-2.91, 4.86, 21.11], [0.01, 5.82, 18.97], [-1.89, 6.88, 19.11], [-1.01, 3.93, 19.09], [-0.8, 9.17, 28.45], [-2.05, 1.76, 28.83], [-1.85, 2.21, 26.98], [-3.76, 3.21, 27.0], [0.98, 7.87, 26.95], [-1.95, 1.94, 25.09], [-0.95, 8.75, 24.75], [-3.87, 2.91, 23.23], [0.99, 7.78, 23.22], [-1.94, 1.94, 22.99], [-3.91, 2.9, 21.09], [0.99, 7.75, 21.08], [-0.96, 8.74, 21.12], [-1.93, 1.94, 18.68], [-3.93, 2.86, 19.09], [1.04, 7.72, 19.09]], "largest_force_eV_per_A": 0.061}, "run_times": ["structure search with the learned potential PET-MAD and D3 (124 atoms): 327 s on 16 vCPUs (AMD EPYC).", "r²SCAN+rVV10 relaxation of a slab in our DFT code, 7 runs (60 to 124 atoms): 50 to 498 s each on 16 vCPUs (AMD EPYC, Intel Xeon).", "r²SCAN+rVV10 single point of a slab in our DFT code, 7 runs (60 to 124 atoms): 44 to 448 s each on 16 vCPUs (AMD EPYC, Intel Xeon)."]}